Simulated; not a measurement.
{"material": "amorphous Hf₆₂Nb₂₃Sc₁₀Zr₅ oxide", "nominal_atomic_percent": {"Hf": 20.23, "Nb": 7.5, "O": 67.37, "Sc": 3.26, "Zr": 1.63}, "how_its_cells_were_made": "The learned potential PET-MAD-S 1.6 cooled 6 melts of about 99 atoms (starting temperature 4200 to 4400 K) at 92 to 97 K/ps, with its pressure corrected to DFT's, to 45% of their starting temperature, and then to 300 K in a few ps. VASP, in r²SCAN+rVV10 without spin, then relaxed each glass's atoms and volume at 0 K. Springs kept the hot anions from pairing. So fast a quench leaves more disorder than a real glass has, and the composition may really crystallise or unmix.", "cell": "Number 1 of 6. One cell's values scatter about the glass's.", "atoms_in_the_cell": {"Hf": 20, "Nb": 7, "O": 66, "Sc": 3, "Zr": 2}, "structure": {"method": "A learned potential's quench, last relaxed in r²SCAN+rVV10 by our DFT code.", "cubic_cell_side_angstrom": 10.791, "positions_angstrom": {"Hf": [[2.16, 3.35, 1.2], [7.39, 8.63, 2.35], [10.33, 4.58, 2.69], [1.89, 6.96, 3.18], [7.31, 1.5, 2.11], [5.73, 2.21, 6.7], [9.14, 0.5, 7.74], [10.04, 9.34, 4.93], [10.48, 1.03, 2.67], [5.41, 7.25, 4.76], [4.17, 0.8, 0.48], [3.4, 4.73, 5.92], [4.04, 10.57, 8.07], [5.77, 3.62, 10.45], [10.77, 5.78, 5.55], [1.03, 0.56, 10.2], [7.93, 3.98, 8.07], [2.65, 8.33, 5.97], [7.95, 6.76, 6.74], [2.5, 3.19, 8.66]], "Nb": [[2.01, 6.59, 10.75], [6.55, 4.54, 3.75], [4.23, 1.74, 3.76], [6.84, 9.22, 10.07], [9.72, 3.12, 10.4], [5.26, 6.41, 1.22], [10.72, 8.16, 8.25]], "O": [[9.85, 1.22, 9.48], [4.74, 5.34, 4.24], [9.62, 7.47, 5.76], [7.08, 6.01, 5.03], [10.62, 6.34, 3.59], [0.92, 2.71, 10.41], [4.55, 0.44, 2.42], [3.52, 7.87, 4.12], [7.16, 10.43, 1.57], [9.85, 3.85, 8.71], [2.71, 1.23, 4.66], [1.45, 1.45, 8.34], [7.78, 3.69, 10.13], [2.23, 10.15, 6.91], [5.36, 10.46, 9.98], [3.8, 2.72, 10.37], [1.11, 8.4, 4.62], [5.84, 8.17, 0.85], [5.87, 4.6, 1.61], [6.0, 1.9, 0.6], [5.27, 5.65, 10.26], [8.29, 4.42, 3.08], [0.38, 7.03, 9.94], [5.64, 0.91, 4.98], [10.46, 3.96, 4.66], [6.54, 8.05, 6.34], [10.73, 10.59, 1.13], [3.46, 6.64, 1.6], [0.58, 2.77, 2.43], [1.22, 7.83, 1.46], [9.21, 9.02, 3.14], [4.4, 3.1, 5.42], [2.23, 1.18, 1.05], [2.27, 4.77, 10.3], [9.0, 2.0, 1.17], [4.09, 6.73, 6.43], [6.04, 8.06, 8.96], [6.21, 9.02, 3.96], [9.1, 4.99, 6.6], [10.45, 9.73, 7.13], [8.05, 10.04, 8.94], [10.03, 4.61, 0.7], [5.97, 3.22, 8.45], [4.42, 9.32, 6.43], [8.75, 1.51, 3.67], [1.9, 3.42, 6.66], [10.28, 1.65, 6.4], [6.78, 5.65, 7.94], [3.17, 7.31, 9.56], [3.57, 3.06, 2.56], [8.39, 10.3, 5.86], [5.96, 0.32, 7.48], [6.98, 3.52, 5.49], [1.94, 5.74, 4.96], [2.93, 10.62, 9.82], [6.12, 2.69, 3.25], [3.84, 1.72, 7.66], [0.3, 0.2, 4.37], [3.75, 4.69, 7.93], [1.18, 7.21, 7.13], [1.51, 5.16, 2.05], [8.36, 8.36, 0.46], [6.45, 6.71, 2.78], [0.27, 9.48, 9.65], [9.06, 7.46, 8.37], [7.95, 2.1, 7.2]], "Sc": [[10.35, 8.69, 0.64], [4.87, 6.45, 8.39], [8.95, 2.78, 5.31]], "Zr": [[6.39, 10.01, 5.8], [1.44, 1.25, 6.28]]}}, "density": {"method": "The volume that VASP's r²SCAN+rVV10 gave after the learned potential's quench.", "known_error": "It was 4% from the measured density (root mean square) in 45 oxide glasses and dense films.", "g_per_cm3": 7.39}, "thermal_conductivity": {"method": "Calculated by the harmonic theory of Allen and Feldman, in r²SCAN+rVV10 without spin, by our plane-wave PAW DFT code. That relaxed the cell's atoms again at its volume, to 0.003 eV/Å, and found its force constants by perturbation theory, at 500 eV and Γ. They were interpolated to 4×4×4 wavevectors, with the long-ranged forces of the Born charges. A mode's diffusivity sums its couplings to the others by the heat flux, and we gave that sum's delta function a Gaussian's standard deviation of 1.2 meV, which is four spacings of the lower half of the modes. The modes have Bose–Einstein statistics, and the structure is frozen at every temperature. Anharmonicity, the long free paths of sound waves, any electrons' heat and a film's interfaces are left out.", "known_error": "It usually reads low, and it failed its check on films. For about 55 bulk oxide glasses at room temperature, it gave a median 0.8 of the measured value, and 0.65 to 1.1 for eight in ten. About a quarter of those were measured as diffusivities, which we multiplied by our own heat capacities. For 19 oxide and nitride films the median was 0.8 too, but that range was 0.5 to 1.6, and it predicted the changes between one laboratory's films no better than assuming none. In–Zn and In–Ga–Zn oxides read 0.45 to 0.75, and no oxide of Hf or Zr could be checked. Other temperatures are nearly unchecked, and the cold values can be much lower still, as Si₃N₄'s was at 100 K.", "at_300_k_w_per_m_k": 0.863, "along_x_y_and_z_at_300_k_w_per_m_k": [0.911, 0.791, 0.887], "by_temperature_w_per_m_k": {"100 K": 0.414, "150 K": 0.58, "200 K": 0.705, "250 K": 0.797, "300 K": 0.863, "400 K": 0.947, "500 K": 0.995, "600 K": 1.02}}, "dielectric_response": {"method": "Perturbation theory in r²SCAN+rVV10 by our DFT code, on a shifted 2×2×2 mesh, with the ions' part from the harmonic modes at Γ. One soft mode can dominate that part in a cell.", "known_error": "These weren't themselves checked against measurements. In 356 oxide cells both constants were a median 2% above those of a method in VASP, whose static constant erred by about 25% against measured oxides. That one was 1.6 to 1.8 times too high for five of nine films with much La or Zr, and only 0.4 to 0.6 of the four highest measured constants, those of Nb₂O₅, SrTa₂O₆, LaLuO₃ and a bismuth borate.", "electronic_dielectric_constant": 4.44, "static_dielectric_constant": 20.7, "mean_born_charges_e": {"Hf": 5.07, "Nb": 5.91, "O": -2.52, "Sc": 4.1, "Zr": 5.52}}, "run_times": ["r²SCAN+rVV10 relaxation, perturbation theory with a field and Allen–Feldman sums in our DFT code (98 atoms): 750 s on 16 vCPUs (AMD EPYC)."]}